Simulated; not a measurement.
{"material": "amorphous Ga₅₇In₄₃ oxide", "nominal_atomic_percent": {"Ga": 22.8, "In": 17.2, "O": 60.0}, "how_its_cells_were_made": "The learned potential PET-MAD-S 1.6 cooled 6 melts of about 100 atoms (starting temperature 3200 to 3700 K) at 71 to 81 K/ps, with its pressure corrected to DFT's, to 45% of their starting temperature, and then to 300 K in a few ps. VASP, in r²SCAN+rVV10 without spin, then relaxed each glass's atoms and volume at 0 K. Springs kept the hot anions from pairing. So fast a quench leaves more disorder than a real glass has, and the composition may really crystallise or unmix.", "cell": "Number 5 of 6. One cell's values scatter about the glass's.", "atoms_in_the_cell": {"Ga": 23, "In": 17, "O": 60}, "structure": {"method": "A learned potential's quench, last relaxed in r²SCAN+rVV10 by our DFT code.", "cubic_cell_side_angstrom": 10.768, "positions_angstrom": {"Ga": [[0.71, 3.52, 0.9], [1.88, 9.04, 5.16], [7.42, 7.23, 0.06], [5.1, 1.92, 1.47], [7.37, 9.72, 8.45], [6.48, 1.44, 7.01], [1.94, 8.85, 8.15], [2.16, 4.62, 9.06], [9.51, 9.23, 6.06], [3.64, 6.51, 5.49], [1.99, 1.37, 9.67], [1.15, 4.35, 3.48], [4.56, 10.3, 10.27], [0.32, 2.78, 7.38], [8.92, 3.09, 4.98], [7.43, 10.26, 0.63], [5.16, 4.32, 7.56], [7.61, 6.46, 7.76], [6.7, 5.53, 4.9], [5.02, 7.75, 8.33], [9.48, 6.25, 4.29], [3.98, 0.25, 3.6], [10.36, 6.72, 9.33]], "In": [[0.36, 6.22, 6.61], [1.8, 10.22, 1.56], [4.82, 8.23, 2.3], [8.01, 4.07, 1.88], [5.52, 4.66, 10.48], [2.65, 7.3, 0.06], [0.91, 1.11, 4.4], [8.02, 2.47, 9.74], [6.09, 8.86, 5.55], [4.35, 3.11, 4.85], [3.57, 0.76, 7.09], [10.19, 0.15, 9.22], [7.19, 0.81, 3.96], [8.13, 8.65, 3.16], [4.18, 5.09, 2.5], [9.79, 1.33, 1.73], [10.63, 6.76, 1.63]], "O": [[0.33, 10.02, 5.5], [7.19, 8.23, 7.29], [9.52, 7.38, 5.84], [2.9, 4.08, 3.76], [6.98, 7.25, 4.32], [0.2, 0.03, 2.82], [5.81, 4.4, 3.78], [9.32, 6.95, 0.01], [0.64, 2.73, 2.71], [4.12, 6.84, 3.72], [3.98, 4.85, 8.95], [3.96, 4.83, 6.13], [7.11, 0.85, 8.58], [1.81, 3.22, 10.21], [9.29, 5.44, 2.62], [3.24, 7.74, 8.89], [8.13, 10.6, 2.33], [9.82, 2.16, 8.54], [8.43, 4.84, 5.09], [2.68, 9.6, 3.6], [1.19, 5.94, 9.97], [8.57, 2.41, 3.27], [0.81, 0.98, 0.32], [1.25, 5.15, 1.76], [3.44, 0.88, 1.92], [1.96, 7.26, 5.64], [6.33, 6.68, 9.26], [7.87, 9.02, 10.09], [9.14, 9.97, 7.72], [4.71, 7.62, 6.51], [4.31, 6.48, 0.95], [3.67, 9.17, 0.7], [9.64, 3.26, 0.6], [5.44, 9.76, 3.67], [9.27, 5.82, 8.14], [0.27, 5.28, 4.74], [3.74, 0.87, 9.33], [6.47, 5.44, 6.74], [1.8, 1.77, 7.8], [1.36, 10.19, 9.24], [4.95, 2.54, 6.86], [6.8, 8.36, 1.5], [7.59, 2.01, 5.68], [2.75, 9.66, 6.72], [5.79, 0.32, 0.62], [6.52, 3.73, 8.86], [5.49, 0.04, 6.26], [4.34, 3.56, 1.08], [9.98, 7.84, 3.29], [6.83, 2.73, 0.8], [3.01, 1.29, 4.96], [0.44, 7.79, 8.06], [1.07, 4.48, 7.57], [8.79, 0.66, 10.71], [1.12, 8.28, 0.99], [10.58, 2.49, 5.59], [5.45, 9.44, 8.91], [6.97, 5.6, 0.87], [5.36, 1.7, 3.44], [8.04, 9.82, 4.97]]}}, "density": {"method": "The volume that VASP's r²SCAN+rVV10 gave after the learned potential's quench.", "known_error": "It was 4% from the measured density (root mean square) in 45 oxide glasses and dense films.", "g_per_cm3": 6.0}, "thermal_conductivity": {"method": "Calculated by the harmonic theory of Allen and Feldman, in r²SCAN+rVV10 without spin, by our plane-wave PAW DFT code. That relaxed the cell's atoms again at its volume, to 0.003 eV/Å, and found its force constants by perturbation theory, at 500 eV and Γ. They were interpolated to 4×4×4 wavevectors, with the long-ranged forces of the Born charges. A mode's diffusivity sums its couplings to the others by the heat flux, and we gave that sum's delta function a Gaussian's standard deviation of 1.1 meV, which is four spacings of the lower half of the modes. The modes have Bose–Einstein statistics, and the structure is frozen at every temperature. Anharmonicity, the long free paths of sound waves, any electrons' heat and a film's interfaces are left out.", "known_error": "It usually reads low, and it failed its check on films. For about 55 bulk oxide glasses at room temperature, it gave a median 0.8 of the measured value, and 0.65 to 1.1 for eight in ten. About a quarter of those were measured as diffusivities, which we multiplied by our own heat capacities. For 19 oxide and nitride films the median was 0.8 too, but that range was 0.5 to 1.6, and it predicted the changes between one laboratory's films no better than assuming none. In–Zn and In–Ga–Zn oxides read 0.45 to 0.75, and no oxide of Hf or Zr could be checked. Other temperatures are nearly unchecked, and the cold values can be much lower still, as Si₃N₄'s was at 100 K.", "at_300_k_w_per_m_k": 0.808, "along_x_y_and_z_at_300_k_w_per_m_k": [0.794, 0.809, 0.82], "by_temperature_w_per_m_k": {"100 K": 0.455, "150 K": 0.599, "200 K": 0.696, "250 K": 0.762, "300 K": 0.808, "400 K": 0.864, "500 K": 0.895, "600 K": 0.913}}, "dielectric_response": {"method": "Perturbation theory in r²SCAN+rVV10 by our DFT code, on a shifted 2×2×2 mesh, with the ions' part from the harmonic modes at Γ. One soft mode can dominate that part in a cell.", "known_error": "These weren't themselves checked against measurements. In 356 oxide cells both constants were a median 2% above those of a method in VASP, whose static constant erred by about 25% against measured oxides. That one was 1.6 to 1.8 times too high for five of nine films with much La or Zr, and only 0.4 to 0.6 of the four highest measured constants, those of Nb₂O₅, SrTa₂O₆, LaLuO₃ and a bismuth borate.", "electronic_dielectric_constant": 3.97, "static_dielectric_constant": 13.4, "mean_born_charges_e": {"Ga": 2.95, "In": 3.25, "O": -2.05}}, "run_times": ["r²SCAN+rVV10 relaxation, perturbation theory with a field and Allen–Feldman sums in our DFT code (100 atoms): 632 s on 16 vCPUs (AMD EPYC)."]}